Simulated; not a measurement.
{"material": "amorphous Sb₃₉Se₆₁", "nominal_atomic_percent": {"Sb": 39.0, "Se": 61.0}, "how_its_cells_were_made": "A learned potential (a NEP) cooled 6 melts of about 100 atoms (starting temperature 1200 K) at 0.7 K/ps, under 0.3 GPa, and another, PET-MAD, annealed them. VASP, in r²SCAN+rVV10 without spin, then relaxed each glass's atoms and volume at 0 K. The melts were cooled under a load, which was chosen to bring six trial glasses near their measured densities. So fast a quench leaves more disorder than a real glass has, and the composition may really crystallise or unmix.", "remarks": ["Some of these results are doubtful; see the notes after them."], "cells": 5, "density": {"method": "The volume that VASP's r²SCAN+rVV10 gave after the learned potential's quench.", "known_error": "It was about 4% under the measured density in 32 chalcogenide glasses and films.", "g_per_cm3": 5.22}, "thermal_conductivity": {"method": "Calculated by the harmonic theory of Allen and Feldman, in r²SCAN+rVV10 without spin, by our plane-wave PAW DFT code. That relaxed each cell's atoms again at its volume, to 0.003 eV/Å, and found its force constants by perturbation theory, at 300 eV and Γ. They were interpolated to 4×4×4 wavevectors, with the long-ranged forces of the Born charges. Those forces are left out in cells 1, 3, 4 and 5, where the filled and empty levels at that k-point, which may be a defect's, lie within 0.5 eV, and the levels there are smeared by 0.05 eV. A mode's diffusivity sums its couplings to the others by the heat flux, and we gave that sum's delta function a Gaussian's standard deviation of 0.33 to 0.34 meV, which is four spacings of the lower half of the modes. The modes have Bose–Einstein statistics, and the structure is frozen at every temperature. Anharmonicity, the long free paths of sound waves, any electrons' heat and a film's interfaces are left out.", "known_error": "It usually reads low, and it failed its check on changes. For about 35 chalcogenide glasses and films at room temperature, it gave a median of about 0.75 of the measured value, and 0.6 to 1.15 for eight in ten. Most bulk selenides read about 0.7, as did Ge₂Sb₂Te₅, the best-measured film, while one laboratory's films and two Te-rich glasses mostly read high. It followed the changes among bulk Ge–Ga–Se glasses, but among like tellurides it did worse than assuming none. Other temperatures are unchecked, and many such glasses soften or crystallise below 600 K.", "numerical_tests": "In tests on about ten chalcogenide cells, another k-point moved the value at 300 K by up to 4%, and the recommended 500 eV by about 1% at most. Leaving out the Born charges' forces lowered it by 2 to 6%. VASP's force constants, with our own sum, gave 7% more in one cell. Twice the atoms moved GeSe₂'s by −1 ± 3%.", "cautions": ["Some of these results are doubtful; see the notes after them."], "at_300_k_w_per_m_k": 0.179, "its_standard_error_over_the_cells": 0.004, "by_cell_at_300_k_w_per_m_k": {"1": 0.19, "2": 0.168, "3": 0.173, "4": 0.185, "5": 0.178}, "thermal_diffusivity_at_300_k_mm2_per_s": 0.136, "by_temperature_w_per_m_k": {"100 K": 0.159, "150 K": 0.17, "200 K": 0.175, "250 K": 0.178, "300 K": 0.179, "400 K": 0.18, "500 K": 0.181, "600 K": 0.181}, "notes_on_the_results": {"cautions": ["In cells 1, 2 and 4, some interpolated modes away from Γ are imaginary, and are left out."]}}, "minimum_thermal_conductivity": {"method": "Cahill and Pohl's formula, for comparison, with the speeds of sound from Voigt's averages of VASP's r²SCAN+rVV10 elastic constants. For those a learned potential proposed how the ions follow a strain.", "known_error": "It reads high. For about 35 chalcogenides, the value at 300 K was a median 1.3 times the measured one, and 1.1 to 2.1 for eight in ten. Such cells' Young's moduli average about 14% under the measured ones, so the speeds are probably a little low.", "longitudinal_and_transverse_speeds_km_per_s": [2.23, 1.18], "at_300_k_w_per_m_k": 0.26, "at_high_temperature_w_per_m_k": 0.26}, "thermodynamics": {"method": "Our harmonic sums over the same r²SCAN+rVV10 modes of our DFT code, at constant volume.", "known_error": "They weren't checked against measurements. They leave out anharmonicity, expansion, the glass transition and the configurational entropy.", "heat_capacity_j_per_g_k": {"100 K": 0.201, "150 K": 0.23, "200 K": 0.242, "250 K": 0.248, "300 K": 0.252, "400 K": 0.256, "500 K": 0.257, "600 K": 0.258}, "vibrational_entropy_at_300_k_j_per_k_and_mole_of_atoms": 45.0, "zero_point_energy_mev_per_atom": 21.7}, "vibrations": {"method": "Our sums over the same harmonic r²SCAN+rVV10 modes and Allen–Feldman diffusivities of our DFT code, with the cells pooled. A participation ratio is 1 where all atoms share a mode's energy equally.", "known_error": "They weren't checked against measurements. In four cells of various glasses, VASP's wavenumbers agreed within about 5 cm⁻¹ (root mean square). So small a cell describes the lowest band poorly, and overstates a localised mode's participation ratio.", "columns": ["per cent of the modes", "their mean diffusivity in mm²/s", "per cent of the conductivity at 300 K", "their mean participation ratio at Γ", "per cent of the infrared intensity at Γ, by the Born charges of cell 2"], "by_wavenumber_per_cm": {"0 to 20": [2.9, 0.516, 11.2, 0.4, 0.7], "20 to 40": [9.6, 0.289, 21.1, 0.5, 2.4], "40 to 60": [12.4, 0.198, 18.6, 0.48, 3.4], "60 to 80": [12.8, 0.152, 14.7, 0.47, 7.0], "80 to 100": [11.7, 0.123, 10.8, 0.41, 7.7], "100 to 120": [8.1, 0.091, 5.5, 0.31, 8.3], "120 to 140": [4.7, 0.057, 2.0, 0.17, 8.7], "140 to 160": [5.1, 0.05, 1.8, 0.15, 11.6], "160 to 180": [7.2, 0.063, 3.3, 0.23, 20.0], "180 to 200": [10.0, 0.08, 5.7, 0.32, 17.0], "200 to 220": [10.6, 0.06, 4.5, 0.28, 8.4], "220 to 240": [4.6, 0.028, 0.9, 0.14, 4.0], "240 to 260": [0.2, 0.001, 0.0, 0.03, 0.4], "260 to 280": [0.1, 0.001, 0.0, 0.02, 0.5], "280 to 300": [0.1, 0.0, 0.0, 0.02, 0.0]}}, "notes_on_the_results": {"remarks": ["1 of the 6 melts ended with crystallites or stacked layers, and is left out."]}, "run_times": ["r²SCAN+rVV10 relaxation, perturbation theory and Allen–Feldman sums in our DFT code, 4 runs (98 to 102 atoms): 861 to 1,036 s each on 16 vCPUs (AMD EPYC).", "r²SCAN+rVV10 relaxation, perturbation theory with a field and Allen–Feldman sums in our DFT code (102 atoms): 1,162 s on 16 vCPUs (AMD EPYC)."]}